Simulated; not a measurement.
{"formula": "Rb2CuV2O4(PO4)2", "space_group": "P2_1/c", "property": "refractive index and optical absorption", "method": {"name": "r²SCAN by independent particles, moved to HSE06's gap, without excitons, local fields, phonons or spin–orbit coupling", "program": "dft", "known_error": "We have no test on magnets, and in our tests on 54 other crystals with direct gaps over 1.2 eV, it missed the refractive index measured below the gap by 3% on average."}, "notes": ["In a magnet one shift for all transitions is crude, and those within an ion's own shell, which colour many such crystals, are missing.", "The onsets share the error of HSE06's gap. In our tests on nine magnetic oxides of copper, HSE06's gap was always wider than the measured one, by 1.4 eV on average.", "Coordinates of k are in the reciprocal axes of the conventional cell.", "The remaining notes are on the crystal's structure and ground state.", "r²SCAN can choose the wrong magnetic order, or give one to a crystal that really has none."], "caution": "The crystal's structure or ground state is in some doubt; see the notes after the results.", "values": {"refractive_index_at_long_wavelengths": 1.76, "electronic_permittivity": 3.1, "refractive_index_at_589_nm": 1.79, "refractive_index_at_589_nm_by_polarisation": {"at 7° from c": 1.73, "along b": 1.77, "nearly perpendicular to the bc plane": 1.87}, "birefringence_at_long_wavelengths": 0.122, "birefringence_at_589_nm": 0.135, "abbe_number": 35, "onset_of_direct_absorption_at_1_per_μm_eV": 4.36, "onset_above_band_gap_eV": 0.21, "onset_of_direct_absorption_at_10_per_μm_eV": 5.0, "direct_absorption_at_589_nm_per_μm": 0, "efficiency_of_an_ideal_solar_cell_0.5_μm_thick_by_direct_absorption_percent": 0.0}, "structure": {"cell": {"a": 4.965, "b": 11.406, "c": 9.558, "beta": 94.31}, "sites": [["Rb", "4e", 0.07, 0.1335, 0.3923], ["Cu", "2a", 0, 0, 0], ["V", "4e", 0.4442, 0.6106, 0.7534], ["P", "4e", 0.4878, 0.6407, 0.4223], ["O", "4e", 0.1279, 0.6203, 0.7814], ["O", "4e", 0.1871, 0.6144, 0.3966], ["O", "4e", 0.3368, 0.0332, 0.1156], ["O", "4e", 0.4083, 0.0181, 0.6374], ["O", "4e", 0.4324, 0.1715, 0.923], ["O", "4e", 0.4289, 0.2429, 0.1692]], "relaxed_in": "r²SCAN", "starting_structure": "a measured one from the Crystallography Open Database"}, "ground_state": {"method": "r²SCAN", "program": "dft", "energy_above_hull_meV_per_atom": 0, "magnetic_order": "ferromagnetic", "kind_of_order_is_decided_in_this_method": false}, "notes_on_the_results": {"notes": ["Every transition is moved up by 1.99 eV, which makes the least direct gap 4.22 eV, as in HSE06. The band gap in HSE06 is 4.15 eV, and without a phonon or the flip of a spin nothing is absorbed between the two.", "The transition across r²SCAN's least direct gap, at the zone-boundary point k = (0.5, 0, 0), is forbidden or nearly so: its Kane energy 2|p|²/m is under 0.01 eV. The first transition at that point whose mean Kane energy is 1 eV or more lies 2.51 eV higher.", "Some polarisation reaches 1 per μm at 4.33 eV, and at 4.72 eV all of them do, a spread of 0.39 eV. The first polarisation lies nearly perpendicular to the bc plane and the last at 6° from c, 90° apart. In between, the strongest absorption falls back to 1.9 per μm, at 4.66 eV.", "Up to 11 eV, the mean ε₂, smoothed, has 5 peaks, of which the lowest in energy and the most prominent are 0.78 at 5.0 eV, 3.0 at 7.2 eV, 2.9 at 8.1 eV and 2.9 at 9.7 eV.", "The remaining notes are on the crystal's structure and ground state.", "The magnetic order is undecided, since the lowest states are too close to rank with confidence.", "Without a U, the gap in r²SCAN of a compound with moments on an open d shell can be several times too narrow."]}, "run_times": {"this_property": ["HSE06 single point with band energies (38 atoms, 20 k-points, bands at 6 k-points, spin-polarised): 92 s on 32 vCPUs (AMD EPYC).", "r²SCAN single point with independent-particle optics, 2 runs (38 atoms, 96 k-points, spin-polarised): 2.7 min (1 k-point for the optics, 74 empty bands) and 27 min (135 empty bands) on 16 vCPUs (AMD EPYC).", "Together these used 8.8 vCPU-hours."]}}